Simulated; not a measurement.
{"formula": "Y4CSe2S", "space_group": "P2/m", "property": "relaxed structure and formation energy", "method": {"name": "r²SCAN", "program": "dft", "known_error": "On compounds other than oxides and halides in our tests, it missed measured formation enthalpies by 0.06 eV per atom and volumes by 1.6% on average. Its competing phases and elements may have used any of our builds. Put on one zero, their energies agreed within 0.13 meV per atom in nine of ten, but about one magnetic run in fifty ended in another state."}, "notes": ["A learned potential took the relaxation's first steps, and DFT finished it. No distortion of lower symmetry was looked for, except any that an order of spins or orbitals brings, so the crystal may be unstable against one.", "The hull is built from a list of measured and predicted phases of these elements, in the same method. Most of those were relaxed by a learned potential and then loosely by DFT, which in a few left the potential's cell as it was.", "In our tests the cohesive energies of 22 transition metals missed by 0.4 eV per atom on average, and a compound carries its elements' errors in proportion.", "The states at the Fermi level are averaged over about 0.1 eV.", "A label such as Y1 counts that element's sites, in the structure's order.", "The formation energy is relative to hcp Y (ferromagnetic in r²SCAN, unlike the real metal; the moments lower that metal by about 40 meV per Y atom), graphite, trigonal Se and orthorhombic S₈.", "Our list of phases has no other structure of this formula, so none was compared."], "structure": {"cell": {"a": 6.777, "b": 3.858, "c": 6.923, "beta": 108.61}, "sites": [["Y", "2m", 0.2356, 0, 0.7829], ["Y", "2n", 0.2154, 0.5, 0.2092], ["C", "1a", 0, 0, 0], ["Se", "1f", 0, 0.5, 0.5], ["Se", "1g", 0.5, 0, 0.5], ["S", "1e", 0.5, 0.5, 0]], "relaxed_in": "r²SCAN", "before_relaxation": {"source": "a calculated one from the Alexandria database", "space_group": "P2/m", "cell": {"a": 6.788, "b": 3.866, "c": 6.958, "beta": 108.62}, "sites": [["Y", "2m", 0.2354, 0, 0.7836], ["Y", "2n", 0.2158, 0.5, 0.2089], ["C", "1a", 0, 0, 0], ["Se", "1f", 0, 0.5, 0.5], ["Se", "1g", 0.5, 0, 0.5], ["S", "1e", 0.5, 0.5, 0]]}}, "values": {"formation_energy_eV_per_atom": -1.821, "energy_above_hull_meV_per_atom": 1, "cohesive_energy_eV_per_atom": 5.83, "band_gap_eV": 0.0, "states_at_fermi_level_per_eV_per_atom": 0.29, "unenhanced_sommerfeld_coefficient_mJ_per_K2_per_mol_of_atoms": 0.69, "density_g_per_cm3": 5.4, "volume_Å3_per_atom": 21.44, "magnetic_order": "none", "dimensions_of_bonding": 3, "is_polar": false, "nearest_neighbours_Å": {"Y–C": 2.52, "Y–S": 2.73, "Y–Se": 2.84}, "neighbours": {"Y1": "1 C at 2.52 Å, 2 S at 2.73 Å, 3 Se (2 at 2.85 and 1 at 3.05 Å) and 4 Y (2 at 3.56 and 2 at 3.63 Å) [YCS₂Se₃ octahedron, angles 83 to 96°]", "Y2": "2 C at 2.57 Å, 1 S at 2.76 Å, 3 Se (1 at 2.84 and 2 at 3.00 Å) and 5 Y (1 at 3.39, 2 at 3.56 and 2 at 3.63 Å) [YC₂SSe₃ octahedron, angles 80 to 97°]", "C": "6 Y (2 at 2.52 and 4 at 2.57 Å)", "Se1": "6 Y (2 at 2.84 and 4 at 2.85 Å)", "Se2": "6 Y (4 at 3.00 and 2 at 3.05 Å)", "S": "6 Y (4 at 2.73 and 2 at 2.76 Å)"}, "lowest_mixture_of_other_formulas": [{"formula": "Y6C2Se3S", "space_group": "C2/m", "share_of_atoms": 0.5, "formation_energy_eV_per_atom": -1.698, "structure_is_from": "Alexandria"}, {"formula": "Y6CSe3S2", "space_group": "C2/m", "share_of_atoms": 0.5, "formation_energy_eV_per_atom": -1.947, "structure_is_from": "Alexandria"}], "energy_above_that_mixture_meV_per_atom": 1}, "notes_on_the_results": {"notes": ["Through its 1 C, 3 Se and 2 S, Y1 shares edges with 12 Y, and corners with 6 Y (Y–C/S/Se–Y 180°). Through its 2 C, 3 Se and 1 S, Y2 shares edges with 12 Y, and corners with 6 Y (Y–C/S/Se–Y 180°).", "The relaxed crystal is itself among the listed phases, one from Alexandria.", "No lower state came from starting with parallel spins. The first, coarse run had moments, which died in the relaxation.", "Its electrons could fill whole bands, but these overlap the next by at least 1.99 eV."]}, "run_times": {"relaxation_and_ground_state": ["The learned potential PET-MAD, first guess at the structure, which DFT may not use (8 atoms): 13 s on 4 vCPUs (AMD EPYC).", "r²SCAN single point, 4 runs (8 atoms): from 12 s (200 k-points, light settings) to 36 s (200 k-points, spin-polarised, light settings) on 4 vCPUs (Intel Xeon), summing to 88 s.", "r²SCAN single point (8 atoms, 490 k-points): 13 s on 16 vCPUs (Intel Xeon).", "r²SCAN relaxation (8 atoms, 240 k-points, spin-polarised, 4 steps): 18 s on 16 vCPUs (Intel Xeon).", "r²SCAN single point with band energies (8 atoms, 250 k-points, bands at 366 k-points): 13 s on 16 vCPUs (Intel Xeon).", "Together these used 18 vCPU-minutes."]}}